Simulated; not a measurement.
{"formula": "SrWO4", "space_group": "I4_1/a", "property": "an insulator's quasiparticle gap, as photoemission measures it", "method": {"name": "a repeat of G₀W₀, starting from the crystal as relaxed in r²SCAN", "program": "VASP 6.6.1", "settings": {"start": "r²SCAN"}, "as_run": ["G₀W₀ was repeated only on a coarser k-mesh and with the smaller bases, with no estimate of the repeat's own error. The corrections for finer meshes and for the largest basis are our DFT code's in both results, and are unchecked."], "by_quantity": ["band gap, least direct gap: G₀W₀ from r²SCAN"], "the_first_calculation_in_general": "One step of many-body perturbation theory corrects a starting functional's band edges for screened exchange and correlation. Excitons, phonons and spin–orbit coupling, which usually lower absorption edges, are left out. Started from r²SCAN it averaged 0.1 eV above 24 simple solids' measured gaps, and started from HSE06 0.3, scattering by 0.2. From r²SCAN, shallow filled d levels left gaps too narrow, by 1.4 eV in CuCl and 0.5 in ZnO, probably partly because our basis is incomplete. Our DFT code calculates the quasiparticle levels. Our own scripts extrapolate them in plane waves and k-points, interpolate the corrections onto the crystal's denser bands, and for heavy atoms may estimate spin–orbit coupling from its effect in r²SCAN."}, "notes": ["VASP repeated G₀W₀ from r²SCAN on the ground state's structure, with its own PAW files, on 4 k-points. VASP also repeated the runs that extrapolate the basis, up to a cutoff of 165 eV in the screening, on a coarse mesh. The corrections for finer meshes and higher cutoffs are our DFT code's."], "caution": "Some of these results are doubtful; see the notes after them.", "values": {"band_gap_by_G₀W₀_from_r²SCAN_in_eV": 7.16, "least_direct_gap_by_G₀W₀_from_r²SCAN_in_eV": 7.16, "excess_of_the_least_direct_gap_over_the_band_gap_by_G₀W₀_from_r²SCAN_in_eV": 0}, "structure": {"origin_choice": 2, "cell": {"a": 5.431, "c": 11.93}, "sites": [["Sr", "4a", 0, 0.25, 0.125], ["W", "4b", 0, 0.25, 0.625], ["O", "16f", 0.1411, 0.015, 0.7076]], "relaxed_in": "r²SCAN", "starting_structure": "a calculated one from the Materials Project"}, "notes_on_the_results": {"notes": ["Band gap by G₀W₀: 7.16 eV with VASP's runs in place of those of our DFT code, against 7.08 from our DFT code alone.", "G₀W₀ was repeated only on a coarser k-mesh and with the smaller bases, with no estimate of the repeat's own error. The corrections for finer meshes and for the largest basis are our DFT code's in both results, and are unchecked."]}, "run_times": {"this_calculation": ["VASP, G₀W₀@r²SCAN quasiparticle energies with their ground state, 3 runs (12 atoms, 4 k-points): from 1.9 min (448 bands, 100 eV screening cutoff) to 4.5 min (896 bands, 165 eV screening cutoff) on 16 vCPUs (AMD EPYC), summing to 9.4 min."]}}